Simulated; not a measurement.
{"formula": "Sr2SnGe", "space_group": "P2_1/m", "property": "surface energy and work function", "of": {"face": "(1 0 -1)", "termination": "2 Sr, with SnGe at 0.72 Å beneath it as cut"}, "method": {"name": "r²SCAN on a slab", "program": "dft", "known_error": "In our r²SCAN tests, work functions were 0.2 eV too low on average and up to 0.7 (37 faces of 16 crystals), and five elements' mean surface energies within 21% of measurement; compounds' are untested."}, "notes": ["The surface stress is rough: in our test on one face of a metal, it went from 0.8 to 1.9 N/m with the mesh and the thickness.", "The cut breaks 9.2 Sr–Sr (4.15 to 4.25 Å), 4.6 Sr–Ge (3.36 Å) and 4.6 Sr–Sn (3.43 Å) bonds per nm², for the two new faces together.", "The slab is bare and stoichiometric. A learned potential (PET-OMat) chose its cut and starting positions, from which r²SCAN relaxed it. A reconstruction may have been missed, and no other thickness was tried.", "The values leave out spin–orbit coupling."], "values": {"surface_energy_J_per_m2": 0.41, "work_function_eV": 1.9, "tensile_surface_stress_averaged_over_directions_N_per_m": 0.6, "outer_atoms_move_out_from_slab_middle_A": {"Sr": -0.07}}, "structure": {"cell": {"a": 6.397, "b": 4.347, "c": 9.499, "beta": 105.3}, "sites": [["Sr", "2e", 0.1956, 0.25, 0.4261], ["Sr", "2e", 0.7142, 0.25, 0.9378], ["Sn", "2e", 0.6376, 0.25, 0.2853], ["Ge", "2e", 0.1352, 0.25, 0.7878]], "relaxed_in": "r²SCAN", "starting_structure": "a calculated one from the Alexandria database", "slab": {"atoms": 24, "thickness_A": 17.7, "surface_cell": {"a": 4.35, "b": 9.95, "gamma": 90.0}}}, "ground_state": {"method": "r²SCAN", "program": "dft", "energy_above_hull_meV_per_atom": 14, "magnetic_order": "none"}, "run_times": {"this_property": ["The learned potential PET-OMat, first guess at the structure, which DFT may not use (8 atoms): 9 s on 4 vCPUs (AMD EPYC).", "The learned potential PET-OMat, screening and relaxations of candidate slabs, 3 runs (at most 112 atoms): from 23 s (1 face) to 1.9 min (14 faces) on 16 vCPUs, summing to 2.7 min.", "r²SCAN relaxation in a fixed cell, 5 runs (cell with vacuum): from 14 s (16 atoms, 54 k-points, 5 steps) to 42 s (24 atoms, 36 k-points, 4 steps) on 16 vCPUs, summing to 2.4 min.", "r²SCAN single point, 8 runs: from 11 s (8 atoms, 936 k-points) to 65 s (24 atoms, 78 k-points, cell with vacuum) on 16 vCPUs, summing to 4.6 min.", "Together these used 2.6 vCPU-hours.", "These runs were for 5 cuts of its faces together."]}}